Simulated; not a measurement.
{"formula": "SrMnSbF", "space_group": "P4/nmm", "property": "vacancy", "of": {"defect": "Sb vacancy", "charge": 0}, "method": {"name": "r²SCAN supercell, relaxed in a fixed cell", "program": "dft", "known_error": "In 25 pure metals the vacancy's energy was 0.3 eV from the measured one on average and up to 1.1 eV off, and five vacancies other than O's in compounds with a gap were 0.2 to 1.1 eV too low; no alloy or metallic compound was checked, and of magnetic compounds only two oxides, whose O vacancies were 0.3 and 0.9 eV too high."}, "notes": ["It is in an antiferromagnetic supercell of 64 atoms that repeats every 12.2 Å.", "In the compound the chemical potential of Sb is at most its element's, and wherever it is lower, the vacancy costs less by as much.", "Only the neutral defect was calculated, though in a crystal with a gap a charged one may cost less.", "The values leave out spin–orbit coupling.", "The remaining notes are on the crystal's structure and ground state.", "r²SCAN can choose the wrong magnetic order, or give one to a crystal that really has none."], "caution": "The crystal's structure or ground state is in some doubt; see the notes after the results.", "values": {"formation_energy_with_its_atom_put_in_its_element_eV": 2.99, "the_same_with_no_atom_moved_eV": 3.52, "element_as": "rhombohedral Sb (space group R-3m)", "change_of_net_moment_muB": 1.0}, "structure": {"origin_choice": 2, "cell": {"a": 4.319, "c": 9.483}, "sites": [["Sr", "2c", 0.25, 0.25, 0.3639], ["Mn", "2a", 0.75, 0.25, 0], ["Sb", "2c", 0.25, 0.25, 0.8222], ["F", "2b", 0.75, 0.25, 0.5]], "relaxed_in": "r²SCAN", "starting_structure": "a calculated one from the Materials Project"}, "ground_state": {"method": "r²SCAN", "program": "dft", "energy_above_hull_meV_per_atom": 0, "magnetic_order": "antiferromagnetic"}, "notes_on_the_results": {"notes": ["Relaxing moves the nearest atoms: 4 Mn by 0.12 to 0.40 Å inwards. The only distance that shortens by 0.4 Å or more, to under 3.6 Å, is Mn–Mn, from 4.32 to 3.42 Å.", "The crystal's gap in r²SCAN is 0.89 eV, and the vacancy leaves 1.0 electrons in it, about 0.3 eV above the valence band.", "A learned potential (PET-OMat) gave DFT its first guess. It also pushed the atoms around this vacancy to look for other minima, and the lowest that it reached in that way led DFT to the form that counts. Such a search can miss a still lower one. Also relaxed: the same site from its first guess, 0.11 eV higher (its largest move is Mn's 0.25 Å and its highest filled level lies about 0.6 eV above the valence band).", "The remaining notes are on the crystal's structure and ground state.", "Without a U, the gap in r²SCAN of a compound with moments on an open d shell can be several times too narrow."]}, "run_times": {"this_property": ["The learned potential PET-OMat, relaxations of a supercell with a vacancy (63 atoms, 1 defect position): 41 s on 16 vCPUs (Intel Xeon).", "r²SCAN relaxation in a fixed cell, 3 runs (2×2×2 k-mesh, spin-polarised): from 52 s (64 atoms, 4 steps) to 61 s (63 atoms, 5 steps) on 16 vCPUs (AMD EPYC), summing to 2.8 min.", "r²SCAN single point, 4 runs (63 atoms, spin-polarised): from 44 s (2×2×2 k-mesh) to 2.9 min (3×3×3 k-mesh) on 16 vCPUs (AMD EPYC), summing to 7.0 min.", "r²SCAN single point (8 atoms, 64 k-points, spin-polarised): 9 s on 4 vCPUs (AMD EPYC).", "Together these used 2.8 vCPU-hours.", "Its runs, timed or not, include those on the perfect crystal, but not any shared ones behind its element's energy."]}}